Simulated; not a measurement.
{"property": "capture of carriers at a defect's level", "host": "α-quartz SiO₂", "formula": "SiO2", "space_group": "P3_221", "defect": "F on a site of O next to a vacancy of Si", "symbol": "F_O–v_Si", "level": "(+1/0)", "method": "Every value is calculated by DFT, and not measured, in our plane-wave PAW DFT code. Each is under its method's name: the screened hybrid HSE06; DD-r²SCAN, which is r²SCAN with a share of 1/ε∞ = 0.417 of unscreened exact exchange; the middle-range hybrid HISS; or plain r²SCAN, whose gap is too narrow. The cell has 144 sites, on r²SCAN's lattice, with one mean-value k-point and smooth cutoffs centred on 510 eV (HSE06 and HISS) and 570 eV (DD-r²SCAN and r²SCAN). Each charge's start came from a search of many sites, shapes and spins in r²SCAN and HSE06, on an earlier build. HSE06 relaxed those starts. To find two states that a downhill path joins, one charge's structure is then given the other charge and relaxed. Each method relaxed both states at those spins, and followed each along the line through the minima, with closed shells kept unpolarised. Lower electronic states were searched for at both minima's structures, and not at the other points. The points take a looser SCF tolerance than the default, which moved a test's energy by under 0.2 meV. Where the carrier leaves its orbital on the defect, the difference of the two curves is extended as a straight line. Levels have Kumagai and Oba's correction (Phys. Rev. B 89, 195205), and count from that method's own band edges. The ions beyond the cell are added, as a second vibration that a point charge displaces, to the relaxation energies, Huang–Rhys factors, light, barriers and cross-sections. Cross-sections follow Alkauskas, Yan and Van de Walle (Phys. Rev. B 90, 075202), on each method's anharmonic curves. All take HSE06's electron–phonon coupling with the bands within 26 meV of the edge, uncorrected for the cell's charge, and a point charge's Sommerfeld factor at HSE06's harmonic mean mass. That analysis is by our own code. There is no spin–orbit coupling, dispersion term, vibrational entropy or narrowing of the gap by vibrations.", "lab_check": {"result": "This kind missed most of the marks that were set before it was compared with measurements. Only its levels passed. The figures are HSE06's, mostly for Si, Ge and GaN, and no gate oxide or silicon nitride was checked.", "levels": "Passed in HSE06 and DD-r²SCAN, and missed in the other two. 55 of 57 were found, and missed by 0.13 eV on average (10% of the gap), and by up to 0.67. DD-r²SCAN's missed by 0.13, HISS's by 0.18 and r²SCAN's by 0.28. Differences within a host missed by 0.14 eV, which is 90% of their mean size, though those over 0.2 eV had the right sign in 93% of pairs. The only three in oxides (Ga₂O₃ and ZnO) were all about 0.4 eV too shallow (34 to 71% of their depth). HSE06's gaps of GaN and AlN are 8% too narrow, and the other hybrids' 5 to 16% too wide. Oxides' gaps may be further off.", "relaxation_energies": "Missed. 20 were too large by 0.17 eV on average (53% of the measured mean), as an offset and not a factor, and the other hybrids' were larger still. In GaN about 0.07 eV of that comes from how the measured ones are defined. Changes within a host were good to 28%, and those over 0.1 eV had the right sign in 96% of pairs. Ten phonon energies were 37% too low, largely as they leave out the ions beyond the cell.", "light": "Missed. All 16 energies were too low, by 0.45 eV on average (17%; DD-r²SCAN's missed by 12% and HISS's by 11%) and by up to 1.3 in ZnO, though changes over 0.2 eV within a host all had the right sign. Ten widths in GaN were within 11% on average, but their order was unreliable.", "cross_sections": "Missed badly. 30 of 44 got a value. The 16 that release under three times their relaxation energy were off by a median factor of 10, and by up to 10⁵. The other 14 were off by a median factor of about 6,000, and by up to 10¹⁰ or more, nearly all too low, as were all 7 at attractive centres.", "barriers": "Missed. The cross-sections' own had a value for only 11, which missed by 0.02 eV on average, or as much as their size. Of the 16 classical barriers on the curves, 8 were under 0.1 eV, and the rest were 0.12 to 2.3 eV. So a high barrier or a small cross-section here doesn't show that the real capture is slow."}, "known_error": "A random sample, of 69 levels of 25 defects, was repeated in HSE06 in a cell about twice as large, at one k-point. In gaps over 2 eV the levels moved by 0.3% of the gap on average, the relaxation energies by 1.5% of their mean and the barriers by 5% of theirs. In narrower gaps those were 1.3%, 7% and 27%, the last mostly in a few cases. Cross-sections typically moved under twofold, but at worst by over 10⁵ (in Ge). By the later, fuller set of those repeats, about one in nine distances between the minima, and one in seven Huang–Rhys factors, moved by 10% or more. Searching 26 crossings in all coordinates changed their barriers by about 20% of their mean, and lowered 5 by over 0.1 eV. In a small cell, VASP's HSE06 repeated 172 sums of the two relaxation energies to 0.3% of their mean in the wider gaps, and to 0.5% in the narrower. In one more it ended in another electronic state, and was 55% higher. A barrier that rests on an extended curve is rough. Searching 61 defects again, with three times the random moves, found a lower state at 7 of their 183 stable charges (4%).", "definitions": "Q is the mass-weighted distance along the straight line from the higher charge's minimum (x = 0) to the lower's (x = 1). A charge's relaxation energy is its energy at the other's structure above its own minimum. Its phonon energy is from the cell's curvature along Q about that minimum, and its Huang–Rhys factor counts the phonons in its relaxation. A barrier on the curves is the least classical energy at which the two states meet, with the carrier at its band's edge. Tunnelling or a crossing off the line can make a real activation energy far lower, and a repulsive centre's field adds to it. Marcus's is (released − λ)²/4λ, for the mean relaxation energy λ, where the two are within twofold. A capture is inverted if it releases more than the final charge's relaxation energy. Light's energies are vertical ones, between the level and that band's edge. They're given where they lie in the gap and both charges keep the carrier on the defect, and don't show that it glows. A width is at half height, for a Gaussian. It takes one vibration along the line for all those in the cell, and so is narrower than they would give wherever soft and stiff ones both take part. A cross-section is for direct capture by many phonons alone, into one final structure, and is the coefficient over √(3kT/m), with the density-of-states mass. It leaves out capture through excited or hydrogen-like states, other vibrations, Auger capture and light, so a real one can be far larger. The carrier is taken to be in its band, though many oxides trap holes by themselves. A host's atom between the sites, with an empty site beside it, has sometimes just swung aside by about 1 Å, with its bonds whole. A small v is a vacancy.", "notes_with_values_in_HSE06_unless_they_name_another_method": ["Some of these results are doubtful; see the notes after them."], "band_gap_eV": {"HSE06": 7.82, "DD-r²SCAN": 10.58, "HISS": 8.97, "r²SCAN": 6.61}, "level_above_valence_band_eV": {"HSE06": 1.64, "DD-r²SCAN": 2.86, "HISS": 2.11, "r²SCAN": 0.62}, "distance_between_the_minima_u½Å": {"HSE06": 13.24, "DD-r²SCAN": 14.24, "HISS": 13.74, "r²SCAN": 13.0}, "longest_move_of_an_atom_Å": {"HSE06": 1.34, "DD-r²SCAN": 1.44, "HISS": 1.38, "r²SCAN": 1.35}, "part_of_each_relaxation_energy_from_ions_beyond_the_cell_eV": 0.33, "states": [{"charge": 1, "net_spin_μB": 0, "structure_in_HSE06": "One O lies 0.74 Å from a 4-fold site of Si, with 2 O at 1.41 to 1.42 Å. One F lies 0.64 Å from a 2-fold site of O, with 1 Si at 1.57 Å. A 2-fold site of O is empty, 1.81 Å from the O and 2.98 Å from the F. Those two atoms are 2.91 Å apart. Of the host's other atoms, these have drawn together: Si–Si from 3.06 to 2.48 Å and Si–O from 3.53 to 1.84 Å.", "relaxation_energy_eV": {"HSE06": 3.0, "DD-r²SCAN": 4.02, "HISS": 3.73, "r²SCAN": 1.93}, "phonon_energy_meV": {"HSE06": 43, "DD-r²SCAN": 44, "HISS": 44, "r²SCAN": 40}, "Huang_Rhys_factor": {"HSE06": 65.0, "DD-r²SCAN": 86.0, "HISS": 79.0, "r²SCAN": 42.0}}, {"charge": 0, "net_spin_μB": 1, "structure_in_HSE06": "One F lies 0.39 Å from a 2-fold site of O, with 1 Si at 1.57 Å. A 4-fold site of Si is empty, 2.00 Å from the F. Of the host's other atoms, these have drawn together: O–O from 2.65 to 1.44 Å.", "relaxation_is_a_rough_one_from_an_extended_curve_in": "HSE06, DD-r²SCAN, HISS and r²SCAN", "relaxation_energy_eV": {"HSE06": 6.61, "DD-r²SCAN": 7.8, "HISS": 7.59, "r²SCAN": 6.02}, "phonon_energy_meV": {"HSE06": 68, "DD-r²SCAN": 69, "HISS": 69, "r²SCAN": 68}, "Huang_Rhys_factor": {"HSE06": 95.0, "DD-r²SCAN": 110.0, "HISS": 110.0, "r²SCAN": 87.0}}], "electron_capture": {"reaction": "F_O–v_Si(+1) + e⁻ → F_O–v_Si(0)", "centre": "attractive", "energy_released_eV": {"HSE06": 6.19, "DD-r²SCAN": 7.72, "HISS": 6.86, "r²SCAN": 5.99}, "barrier_rests_on_an_extended_curve_in": "HSE06, DD-r²SCAN, HISS and r²SCAN", "barrier_on_the_curves_eV": {"HSE06": 0.03, "DD-r²SCAN": 0.0, "HISS": 0.06, "r²SCAN": 0.0}, "Marcus's_barrier_eV": {"DD-r²SCAN": 0.14}, "no_cross_section": "No usable electron–phonon coupling was obtained."}, "hole_capture": {"reaction": "F_O–v_Si(0) + h⁺ → F_O–v_Si(+1)", "centre": "neutral", "energy_released_eV": {"HSE06": 1.64, "DD-r²SCAN": 2.86, "HISS": 2.11, "r²SCAN": 0.62}, "barrier_rests_on_an_extended_curve_in": "r²SCAN", "Marcus's_barrier_eV": {"DD-r²SCAN": 0.39}, "no_cross_section": "No usable electron–phonon coupling was obtained."}, "agreement_between_methods": {"the_level_lies": {"in the gap's lower half": "HSE06, DD-r²SCAN, HISS and r²SCAN"}, "the_lower_barrier_on_the_curves_is": {"the electron's": "HSE06, DD-r²SCAN, HISS and r²SCAN"}, "the_electron's_capture_is": {"not inverted": "HSE06, DD-r²SCAN, HISS and r²SCAN"}, "the_hole's_capture_is": {"not inverted": "HSE06, DD-r²SCAN, HISS and r²SCAN"}, "range_of_λ_among_the_hybrids_as_percent_of_its_mean": 20}, "atoms_in_HSE06": {"orbital_that_takes_the_carrier": "By Löwdin's projections at x = 0.5 and one k-point, which can make like atoms differ, it has 42% on O3 (mostly p), 37% on O1 (mostly p) and 9% on O2 (mostly p), and 0% on the half of the atoms that is furthest from the defect.", "bonds_and_near_distances_that_change_most_Å_from_+1_to_0": ["O1–Si2 3.983 → 1.684", "Si2–O5 1.835 → 3.387", "O1–O3 1.416 → 2.823", "Si2–Si3 2.477 → 3.047", "Si3–O5 1.752 → 1.612", "Si4–O5 1.746 → 1.612"], "columns": "atom | place at x = 0, in Å from the defect's middle | move to x = 1, in Å | moments at x = 0 and 1, in μB | Bader charges likewise", "nearest_atoms": ["O1 | 0.77 -0.97 0.32 | 0.05 1.33 0.21 | 0.00 0.01 | 0.00 -0.79", "F1 | -1.06 0.41 -1.48 | 0.10 -0.26 0.03 | 0.00 0.00 | -0.86 -0.87", "O2 | 1.51 -1.39 -0.81 | 0.41 0.99 0.78 | 0.00 0.00 | -0.83 -0.86", "O3 | -0.31 -1.89 0.30 | -0.06 -0.32 0.25 | 0.00 0.86 | -0.84 -0.86", "Si1 | -2.40 -0.28 -1.95 | 0.01 -0.02 0.03 | 0.00 0.00 | 3.37 3.36", "Si2 | 1.61 2.29 2.44 | -0.19 -0.77 -0.87 | 0.00 0.00 | 3.32 3.33", "O4 | -2.05 -3.55 1.07 | -0.19 -0.21 0.11 | 0.00 0.05 | -1.66 -1.65", "Si3 | -0.04 3.83 3.47 | 0.23 -0.19 -0.09 | 0.00 0.00 | 3.32 3.35", "O5 | 1.68 3.59 3.73 | -0.02 0.28 0.27 | 0.00 0.00 | -1.69 -1.68", "Si4 | 2.64 3.59 5.19 | -0.01 0.06 0.08 | 0.00 0.00 | 3.33 3.35"]}, "curves_in_HSE06": {"columns": "x | Q in u½Å | the cell's energy in eV above its own minimum, of F_O–v_Si(+1) | of F_O–v_Si(0). Brackets mark a point that the curve leaves out, as one charge's electrons are changing their state there or before it, and a dash one that wasn't obtained.", "points": ["-0.22 | -2.91 | 2.645 | (8.365)", "-0.17 | -2.27 | 1.436 | (7.188)", "-0.12 | -1.58 | 0.628 | (6.401)", "-0.08 | -1.01 | 0.233 | (6.013)", "0.00 | 0.00 | 0.000 | (5.745)", "0.10 | 1.32 | 0.270 | 5.283", "0.20 | 2.65 | 0.863 | 4.537", "0.30 | 3.97 | 1.542 | 4.050", "0.40 | 5.30 | 2.173 | 3.720", "0.50 | 6.62 | 2.679 | 3.387", "0.60 | 7.94 | 3.016 | 2.917", "0.70 | 9.27 | 3.127 | 2.235", "0.80 | 10.59 | 2.986 | 1.364", "0.90 | 11.92 | 2.707 | 0.475", "1.00 | 13.24 | 2.669 | 0.000", "1.06 | 14.03 | (3.141) | 0.303", "1.08 | 14.32 | (3.503) | 0.622", "1.15 | 15.19 | (5.599) | 2.658"]}, "host_crystal": {"primitive_cell_Å": ["4.9192 0.0000 0.0000", "-2.4596 4.2602 0.0000", "0.0000 0.0000 5.4160"], "supercell_matrix": [[-2, 1, 0], [-2, -3, 0], [2, 1, 2]], "nearest_image_Å": 13, "means_over_directions_in_r²SCAN": {"optical_permittivity": 2.4, "static_permittivity": 4.5, "mean_longitudinal_optical_phonon_meV": 124}, "masses_of_one_band_and_valley_in_HSE06": {"electron": {"density_of_states": 0.49, "harmonic_mean": 0.49}, "hole": {"density_of_states": 4.2, "harmonic_mean": 3.0}}}, "notes_on_the_results": {"notes_with_values_in_HSE06_unless_they_name_another_method": ["This F_O–v_Si(+1) lies 1.03 eV above the lowest that was found at that charge, and so is metastable. The level between the two charges' lowest states is at 2.67 eV from the valence band's edge.", "At the other charge's structure F_O–v_Si(+1) has a lower electronic state than the one whose values are given: by 1.13 eV in HSE06 (net spin 2 μB), 2.09 eV in DD-r²SCAN (net spin 2 μB), 1.58 eV in HISS (net spin 2 μB) and 0.85 eV in r²SCAN (net spin 2 μB).", "In F_O–v_Si(+1) an atom has taken another's site.", "In HSE06, DD-r²SCAN, HISS and r²SCAN a curve has a hump between the minima, so the straight line is a poor path, and its barriers, phonon energies and cross-sections may be far off.", "In r²SCAN the relaxation energy of F_O–v_Si(+1) is from a calculated point that the curves leave out, where the carrier has partly spread. The extended curve passes above it, at 2.18 eV, since the spreading lowers that point and the extension can overshoot, so the hole's barrier is rough.", "A level that involves a strongly relaxed state can depend on the cell. "]}, "run_times": ["HSE06 relaxation and search for lower electronic states in our DFT code, 4 runs (143 atoms): 20 to 41 s each on one H100.", "HSE06 in our DFT code: both charges' relaxations, the points of both curves, and the searches for lower electronic states (143 atoms): 210 s on one H100.", "HSE06 relaxation of the perfect supercell, and band edges in the primitive cell, in our DFT code (144 atoms): 15 s on one H200.", "DD-r²SCAN in our DFT code: both charges' relaxations, the points of both curves, and the searches for lower electronic states (143 atoms): 382 s on one H100.", "DD-r²SCAN relaxation of the perfect supercell, and band edges in the primitive cell, in our DFT code (144 atoms): 16 s on one H200.", "HISS in our DFT code: both charges' relaxations, the points of both curves, and the searches for lower electronic states (143 atoms): 289 s on one H100.", "HISS relaxation of the perfect supercell, and band edges in the primitive cell, in our DFT code (144 atoms): 24 s on one H200.", "r²SCAN in our DFT code: both charges' relaxations, the points of both curves, and the searches for lower electronic states (143 atoms): 1,074 s on 32 vCPUs (AMD EPYC 9755).", "r²SCAN relaxation of the perfect supercell, and band edges in the primitive cell, in our DFT code (144 atoms): 10 s on 32 vCPUs (AMD EPYC)."]}